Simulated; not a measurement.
{"formula": "TlCrP2S7", "space_group": "C2", "property": "band gap", "method": {"name": "HSE06, without phonons or spin–orbit coupling, but for the values that name the coupling", "program": "dft", "known_error": "In our tests on 44 magnetic insulators of 3d metals, HSE06 missed the measured gap, mostly an edge of absorption, by 0.7 eV on average, and was usually too wide."}, "notes": ["Whether the gap is direct is judged in the zone of the magnetic cell, which is twice as large as the crystal's primitive cell and folds its bands.", "HSE06 can open a false gap in a magnetic chalcogenide, pnictide or intermetallic compound of V, Cr, Fe, Co or Ni that is really a metal, or make a real gap far too wide: in one of our tests three times the measured one.", "Excitations within a partly filled d shell can absorb light far below this gap.", "That is with the moments along c, and is only an estimate, since a magnet's band edges may be other states in the two methods.", "The remaining notes are on the crystal's structure and ground state.", "r²SCAN can choose the wrong magnetic order, or give one to a crystal that really has none."], "structure": {"cell": {"a": 8.573, "b": 9.659, "c": 6.368, "beta": 96.98}, "sites": [["Tl", "2a", 0, 0, 0], ["Cr", "2b", 0, 0.6089, 0.5], ["P", "4c", 0.2022, 0.2625, 0.5787], ["S", "2b", 0, 0.1333, 0.5], ["S", "4c", 0.1453, 0.4366, 0.7259], ["S", "4c", 0.1628, 0.6373, 0.219], ["S", "4c", 0.1798, 0.779, 0.6762]], "relaxed_in": "r²SCAN", "starting_structure": "a calculated one from the Open Quantum Materials Database"}, "values": {"band_gap_eV": 2.88, "gap_type": "indirect", "least_direct_gap_eV": 2.91, "band_gap_with_spin_orbit_eV": 2.87}, "ground_state": {"method": "r²SCAN", "program": "dft", "energy_above_hull_meV_per_atom": 0, "band_gap_eV": 2.09, "band_gap_with_spin_orbit_eV": 2.08, "magnetic_order": "antiferromagnetic"}, "notes_on_the_results": {"notes": ["The gap with spin–orbit coupling is HSE06's, less the 0.01 eV that the coupling takes from the gap in r²SCAN on this structure."]}, "run_times": {"this_property": ["HSE06 single point with band energies (22 atoms, 16 k-points, bands at 5 k-points, spin-polarised): 48 s on 16 vCPUs (Intel Xeon)."]}}